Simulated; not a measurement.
{"formula": "Na2CdSiS4", "space_group": "I-4", "property": "spin–orbit splittings at the band edges", "method": {"name": "r²SCAN with spin–orbit coupling", "program": "dft", "known_error": "In our tests on 11 semiconductors with no atom heavier than tellurium, r²SCAN's split-off energies were typically 5% under the measured ones (in Carrier and Wei, arXiv:cond-mat/0403409), while its gaps are usually too narrow, and its spin splittings have had only one test against measurement (Sakano et al., arXiv:1205.3005)."}, "notes": ["The bands, and so the gap, were made self-consistent with spin–orbit coupling, with no atom moved.", "Coordinates of k are in the reciprocal axes of the conventional cell.", "The remaining notes are on the crystal's structure and ground state.", "The gap in r²SCAN is typically 20 to 30% too narrow, by our tests."], "values": {"r²SCAN_gap_without_the_coupling_eV": 3.26, "r²SCAN_gap_with_the_coupling_eV": 3.25, "valence_top_at": "zone-boundary point k = (0.5, 0.5, 0)", "conduction_bottom_at": "Γ", "valence_spin_splitting_meV": 0, "valence_spin_splitting_coefficient_α_eV_Å": "under 0.05", "conduction_spin_splitting_meV": 0, "conduction_spin_splitting_coefficient_α_eV_Å": "under 0.05"}, "structure": {"cell": {"a": 6.318, "c": 9.661}, "sites": [["Na", "2a", 0, 0, 0], ["Na", "2c", 0, 0.5, 0.25], ["Cd", "2b", 0, 0, 0.5], ["Si", "2d", 0, 0.5, 0.75], ["S", "8g", 0.1919, 0.2868, 0.6338]], "relaxed_in": "r²SCAN", "starting_structure": "a calculated one from the Open Quantum Materials Database"}, "ground_state": {"method": "r²SCAN", "program": "dft", "energy_above_hull_meV_per_atom": 20, "magnetic_order": "none"}, "notes_on_the_results": {"notes": ["Without the coupling, neither edge is a threefold level that lies clear of the other bands, so no split-off energy is given.", "Spins at the valence edge: the band's two branches lie within 1 meV of each other. Near the zone-boundary point k = (0.5, 0.5, 0) they have no splitting that is linear in k, or one with a coefficient under 0.05 eV Å. The fit gives about 0.027, which is too small to be resolved here.", "Spins at the conduction edge: the band's two branches lie within 1 meV of each other. Near Γ they have no splitting that is linear in k, or one with a coefficient under 0.05 eV Å."]}, "run_times": {"this_property": ["r²SCAN+SOC single point with band energies (8 atoms, 4×4×4 k-mesh, with a search for the band edges over many further k-points): 8 s on 16 vCPUs (AMD EPYC)."]}}